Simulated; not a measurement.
{"formula": "KNaFeBr4", "space_group": "P2_1", "property": "effective masses", "method": {"name": "r²SCAN+U+rVV10 without spin–orbit coupling or phonons, as the bare bands' conductivity masses, averaged over each edge's carriers at 300 K", "program": "The DFT code and BoltzTraP2 26.3.1"}, "notes": ["A carrier's mass is the harmonic mean over directions.", "The distance to the next band is the least at one k-point, among the states within 0.1 eV of the edge.", "The moments are held in their order, which a real crystal may have lost at 300 K. Another order, even of nearly the same energy, can halve or double a heavy mass.", "Values are capped at 50 mₑ. A heavier mass is only rough, and the interpolation's noise can make it far too light.", "These masses can depend strongly on the U, and with the same U two codes differed by a quarter in one of our tests. Real carriers in such a crystal may hop as small polarons, which are left out.", "The remaining notes are on the crystal's structure and ground state.", "In our tests on five chlorides and bromides, the gap in r²SCAN with a U was up to 1.5 eV too narrow.", "r²SCAN+U+rVV10 can choose the wrong magnetic order, or give one to a crystal that really has none.", "With a U, an order of the d orbitals can distort a crystal far more than it really does."], "caution": "Some of these results are doubtful; see the notes after them.", "values": {"electron_mass_mₑ": "over 50", "electron_masses_by_direction_mₑ": {"along b": "over 50", "at 20° from [10−1]": "over 50", "at 8° from [101]": "over 50"}, "electron_density_of_states_mass_mₑ": 24, "effective_density_of_conduction_states_at_300_K_per_cm3": 2.9e+21, "distance_to_the_next_conduction_band_of_its_spin_eV": 0.0, "hole_mass_mₑ": 23, "hole_masses_by_direction_mₑ": {"along b": 9.9, "at 19° from c": "over 50", "at 19° from the normal to the bc plane": "over 50"}, "hole_density_of_states_mass_mₑ": 16, "effective_density_of_valence_states_at_300_K_per_cm3": 1.6e+21, "distance_to_the_next_valence_band_of_its_spin_eV": 0.0}, "structure": {"cell": {"a": 7.057, "b": 7.308, "c": 8.542, "beta": 106.63}, "sites": [["K", "2a", 0.2397, 0, 0.0592], ["Na", "2a", 0.229, 0.9954, 0.5608], ["Fe", "2a", 0.235, 0.4679, 0.3264], ["Br", "2a", 0.0087, 0.7299, 0.2673], ["Br", "2a", 0.0229, 0.7233, 0.7297], ["Br", "2a", 0.4224, 0.4426, 0.1256], ["Br", "2a", 0.4535, 0.3849, 0.5933]], "relaxed_in": "r²SCAN+U+rVV10 (U = 2.5 eV on Fe)", "starting_structure": "a calculated one from the Alexandria database"}, "ground_state": {"method": "r²SCAN+U+rVV10", "program": "dft", "energy_above_hull_meV_per_atom": 56, "magnetic_order": "antiferromagnetic"}, "notes_on_the_results": {"notes": ["Electrons: 130 mₑ along b, 600 at 20° from [10−1] and 2000 at 8° from [101], with a harmonic mean of 300. Their density-of-states mass, with all bands and valleys, is 23.6 mₑ. At the edge's own wavevector, the next band of its spin lies 0.02 eV higher. Among the states within 0.1 eV of the edge, that vertical distance falls to zero.", "Holes: 9.90 mₑ along b, 61 at 19° from c and 89 at 19° from the normal to the bc plane, with a harmonic mean of 23.3. Their density-of-states mass, with all bands and valleys, is 15.7 mₑ. At the edge's own wavevector, the next band of its spin lies 0.02 eV lower. Among the states within 0.1 eV of the edge, that vertical distance falls to zero.", "The magnetic cell is twice as large as the crystal's primitive cell. That folds the bands, so the next band can be the same one, brought from another wavevector.", "A check of the slopes at some points suggests that the interpolation makes the electrons about 10% too light.", "The remaining notes are on the crystal's structure and ground state.", "The crystal's relaxation began in space group P2_1/m with 14 atoms in the primitive cell, and didn't keep that symmetry."], "on_the_method": {"known_error": "We have no test on magnets or on bands as narrow as its electrons' and holes', whose masses depend strongly on the functional and the U, and whose real carriers often hop as small polarons."}}, "run_times": {"this_property": ["r²SCAN+U+rVV10 single point with band energies, 5 runs (28 atoms, 48 k-points, spin-polarised): from 62 s (bands at 2 k-points) to 12 min (bands at 320 k-points) on 16 vCPUs, summing to 25 min.", "BoltzTraP2, band interpolation and Boltzmann transport (28 atoms, 20 bands, 114 irreducible k-points): 4 s on 4 vCPUs (AMD EPYC).", "Together these used 6.6 vCPU-hours."]}}